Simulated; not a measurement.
{"formula": "ScPt2Zn4", "space_group": "P4_2/mnm", "property": "electric field gradients and quadrupole couplings", "method": {"name": "r²SCAN", "program": "dft", "known_error": "These runs use's own PAW data, which differ from the ground state's."}, "notes": ["The gradients are for atoms at rest. Vzz is the tensor's principal value of largest size. A coupling is the size of eQVzz/h, for the isotope's tabulated quadrupole moment Q (Stone, IAEA, INDC(NDS)-0833, 2021).", "Spin–orbit coupling is left out, which can move the gradients at and beside Pt. In our tests it moved some heavy elements' by next to nothing, and Bi's in Bi₂Se₃ by over half.", "We haven't compared a gradient at Pt with measurement, so the known error doesn't cover it."], "caution": "Some of these results are doubtful; see the notes after them.", "values": {"sites": {"Sc": {"Vzz_1e21_V_per_m2": 2.64, "asymmetry": 0.33, "isotope": "45Sc", "quadrupole_coupling_size_MHz": 14.0, "highest_NQR_line_MHz": 2.97}, "Pt": {"Vzz_1e21_V_per_m2": 31.3, "asymmetry": 0.09, "Vzz_axis": "at right angles to c (towards a neighbouring Sc)"}, "Zn": {"Vzz_1e21_V_per_m2": 5.76, "asymmetry": 0.2, "isotope": "67Zn", "quadrupole_coupling_size_MHz": 17.0, "highest_NQR_line_MHz": 5.05}}}, "structure": {"cell": {"a": 7.174, "c": 4.33}, "sites": [["Sc", "2a", 0, 0, 0], ["Pt", "4f", 0.281, 0.281, 0], ["Zn", "8i", 0.1398, 0.607, 0]], "relaxed_in": "r²SCAN", "starting_structure": "a calculated one from the Alexandria database"}, "ground_state": {"method": "r²SCAN", "program": "dft", "energy_above_hull_meV_per_atom": 65, "magnetic_order": "none"}, "notes_on_the_results": {"notes": ["Among the atoms of Pt, Vzz lies along 2 different directions.", "By Löwdin's projections in the DFT code, Pt's d orbitals hold 9.32 electrons, and dxy + dx²−y² − (dxz + dyz)/2 − dz² is −0.01, with z along the axis of Vzz. These counts move charge from anions to cations, so they compare only between sites with like neighbours, and to about 0.03 electron. A positive imbalance makes Vzz more positive, but uneven p orbitals, which aren't counted, often outweigh it.", "The gradient at Pt is what is left of large parts that cancel.", "At Sc and Zn, a coarser mesh of k-points may change the gradient by up to a quarter, or by 0.04 × 10²¹ V/m² where it is small."]}, "run_times": {"this_property": ["r²SCAN single point with electric field gradients (14 atoms, 882 k-points): 83 s on 4 vCPUs (Intel Xeon).", "r²SCAN single point with electric field gradients on a coarser k-mesh as a check (14 atoms, 384 k-points): 18 s on 4 vCPUs (Intel Xeon).", "r²SCAN single point (14 atoms, 384 k-points): 65 s on 4 vCPUs (Intel Xeon).", "Together these used 11 vCPU-minutes."]}}